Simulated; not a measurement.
{"material": "amorphous Bi₆₈Ga₂₂Pb₁₀ oxide", "nominal_atomic_percent": {"Bi": 27.76, "Ga": 8.98, "O": 59.18, "Pb": 4.08}, "how_its_cells_were_made": "The learned potential PET-MAD-S 1.6 cooled 6 melts of about 100 atoms (starting temperature 3700 to 4100 K) at 82 to 90 K/ps, with its pressure corrected to DFT's, to 45% of their starting temperature, and then to 300 K in a few ps. VASP, in r²SCAN+rVV10 without spin, then relaxed each glass's atoms and volume at 0 K. Springs kept the hot anions from pairing. So fast a quench leaves more disorder than a real glass has, and the composition may really crystallise or unmix.", "cell": "Number 6 of 6. One cell's values scatter about the glass's.", "atoms_in_the_cell": {"Bi": 29, "Ga": 9, "O": 61, "Pb": 4}, "structure": {"method": "A learned potential's quench, last relaxed in r²SCAN+rVV10 by our DFT code.", "cubic_cell_side_angstrom": 12.176, "positions_angstrom": {"Bi": [[11.67, 12.11, 11.92], [0.47, 5.95, 2.87], [10.24, 6.12, 10.54], [2.43, 2.45, 0.87], [3.1, 8.27, 2.12], [8.13, 8.62, 6.52], [8.9, 2.48, 6.57], [11.05, 3.37, 0.03], [6.19, 9.57, 1.01], [5.18, 1.12, 7.13], [4.92, 8.69, 9.97], [4.85, 0.02, 10.59], [8.35, 2.57, 9.95], [2.62, 6.84, 8.37], [3.77, 3.37, 9.85], [11.07, 9.1, 9.33], [10.03, 8.86, 2.92], [10.98, 12.06, 7.79], [7.59, 11.25, 8.5], [4.5, 9.9, 6.09], [1.95, 5.92, 11.76], [0.1, 11.3, 3.47], [9.51, 4.92, 3.98], [7.16, 11.23, 4.18], [0.03, 2.05, 5.34], [3.48, 3.91, 5.68], [0.3, 2.93, 8.84], [9.67, 1.5, 3.01], [6.47, 5.29, 6.5]], "Ga": [[2.38, 12.07, 7.95], [2.6, 7.14, 5.15], [12.16, 8.66, 0.17], [6.8, 7.54, 3.73], [8.99, 9.45, 11.79], [10.06, 6.55, 7.09], [0.33, 5.19, 6.09], [8.19, 6.52, 1.05], [2.12, 9.97, 10.35]], "O": [[0.41, 11.32, 1.45], [1.24, 4.29, 7.39], [9.88, 6.22, 0.48], [8.07, 4.37, 5.42], [1.13, 1.19, 7.72], [10.99, 2.38, 7.36], [8.34, 6.79, 7.63], [0.59, 10.07, 11.32], [1.14, 7.69, 1.2], [11.14, 0.17, 5.72], [2.9, 8.91, 5.06], [3.44, 11.75, 6.45], [11.92, 4.75, 10.78], [9.29, 3.51, 2.42], [2.75, 8.23, 10.17], [10.17, 10.93, 3.27], [3.81, 0.77, 8.83], [5.32, 4.45, 4.88], [5.77, 3.49, 10.32], [1.13, 4.72, 1.34], [11.87, 7.58, 10.86], [6.63, 7.17, 5.5], [8.37, 3.7, 8.18], [3.19, 4.09, 11.96], [10.54, 9.18, 0.82], [12.04, 8.93, 3.66], [7.99, 8.45, 0.99], [3.69, 10.48, 11.19], [4.44, 7.87, 8.07], [9.26, 8.47, 10.26], [10.51, 2.34, 10.36], [7.73, 9.17, 4.12], [3.52, 5.56, 9.72], [5.2, 10.63, 4.18], [6.61, 6.01, 0.29], [2.52, 6.61, 3.36], [10.12, 1.11, 0.93], [11.32, 7.4, 8.11], [5.28, 10.5, 8.97], [7.18, 10.27, 11.48], [4.47, 3.26, 7.43], [8.54, 4.41, 10.94], [6.79, 11.33, 6.54], [3.66, 6.83, 0.71], [11.77, 1.33, 3.25], [9.8, 10.12, 7.56], [10.31, 2.88, 4.81], [5.31, 7.56, 2.69], [3.44, 1.44, 11.5], [10.71, 5.08, 6.34], [1.68, 10.59, 8.7], [3.45, 5.95, 6.28], [9.91, 7.86, 5.63], [0.84, 6.93, 5.72], [6.47, 0.9, 8.8], [7.92, 6.3, 2.9], [7.2, 11.16, 1.94], [0.75, 4.45, 4.42], [9.66, 11.18, 11.4], [9.05, 0.68, 8.11], [0.66, 2.17, 12.01]], "Pb": [[5.08, 5.39, 1.77], [12.02, 8.93, 5.96], [8.06, 0.26, 0.13], [6.68, 5.51, 10.27]]}}, "density": {"method": "The volume that VASP's r²SCAN+rVV10 gave after the learned potential's quench.", "known_error": "It was 4% from the measured density (root mean square) in 45 oxide glasses and dense films.", "g_per_cm3": 7.81}, "thermal_conductivity": {"method": "Calculated by the harmonic theory of Allen and Feldman, in r²SCAN+rVV10 without spin, by our plane-wave PAW DFT code. That relaxed the cell's atoms again at its volume, to 0.003 eV/Å, and found its force constants by perturbation theory, at 500 eV and Γ. They were interpolated to 4×4×4 wavevectors, with the long-ranged forces of the Born charges. A mode's diffusivity sums its couplings to the others by the heat flux, and we gave that sum's delta function a Gaussian's standard deviation of 0.75 meV, which is four spacings of the lower half of the modes. The modes have Bose–Einstein statistics, and the structure is frozen at every temperature. Anharmonicity, the long free paths of sound waves, any electrons' heat and a film's interfaces are left out.", "known_error": "It usually reads low, and it failed its check on films. For about 55 bulk oxide glasses at room temperature, it gave a median 0.8 of the measured value, and 0.65 to 1.1 for eight in ten. About a quarter of those were measured as diffusivities, which we multiplied by our own heat capacities. For 19 oxide and nitride films the median was 0.8 too, but that range was 0.5 to 1.6, and it predicted the changes between one laboratory's films no better than assuming none. In–Zn and In–Ga–Zn oxides read 0.45 to 0.75, and no oxide of Hf or Zr could be checked. Other temperatures are nearly unchecked, and the cold values can be much lower still, as Si₃N₄'s was at 100 K.", "at_300_k_w_per_m_k": 0.43, "along_x_y_and_z_at_300_k_w_per_m_k": [0.387, 0.491, 0.412], "by_temperature_w_per_m_k": {"100 K": 0.25, "150 K": 0.321, "200 K": 0.371, "250 K": 0.406, "300 K": 0.43, "400 K": 0.459, "500 K": 0.474, "600 K": 0.483}}, "dielectric_response": {"method": "Perturbation theory in r²SCAN+rVV10 by our DFT code, on a shifted 2×2×2 mesh, with the ions' part from the harmonic modes at Γ. One soft mode can dominate that part in a cell.", "known_error": "These weren't themselves checked against measurements. In 356 oxide cells both constants were a median 2% above those of a method in VASP, whose static constant erred by about 25% against measured oxides. That one was 1.6 to 1.8 times too high for five of nine films with much La or Zr, and only 0.4 to 0.6 of the four highest measured constants, those of Nb₂O₅, SrTa₂O₆, LaLuO₃ and a bismuth borate.", "electronic_dielectric_constant": 4.82, "static_dielectric_constant": 23.6, "mean_born_charges_e": {"Bi": 3.79, "Ga": 2.95, "O": -2.42, "Pb": 2.79}}, "run_times": ["r²SCAN+rVV10 relaxation, perturbation theory with a field and Allen–Feldman sums in our DFT code (103 atoms): 976 s on 16 vCPUs (AMD EPYC)."]}